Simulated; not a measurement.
{"formula": "Co2Cr3O12", "space_group": "Pbcn", "property": "effective masses", "method": {"name": "r²SCAN+U without spin–orbit coupling or phonons, as the bare bands' conductivity masses, averaged over each edge's carriers at 300 K", "program": "The DFT code and BoltzTraP2 26.3.1"}, "notes": ["A carrier's mass is the harmonic mean over directions.", "The distance to the next band is the least at one k-point, among the states within 0.1 eV of the edge.", "The moments are held in their order, which a real crystal may have lost at 300 K. Another order, even of nearly the same energy, can halve or double a heavy mass.", "Values are capped at 50 mₑ. A heavier mass is only rough, and the interpolation's noise can make it far too light.", "These masses can depend strongly on the U, and with the same U two codes differed by a quarter in one of our tests. Real carriers in such a crystal may hop as small polarons, which are left out.", "Coordinates of k are in the reciprocal axes of the conventional cell.", "The remaining notes are on the crystal's structure and ground state.", "In our tests on oxides, the gap in r²SCAN with a U missed measured ones by 0.5 eV on average, and was about as often too wide as too narrow.", "r²SCAN+U can choose the wrong magnetic order, or give one to a crystal that really has none."], "caution": "Some of these results are doubtful; see the notes after them.", "values": {"electron_mass_mₑ": 2.0, "electron_masses_by_direction_mₑ": {"along c": 1.3, "along b": 1.4, "along a": "over 50"}, "electron_density_of_states_mass_mₑ": 2.7, "effective_density_of_conduction_states_at_300_K_per_cm3": 1.1e+20, "conduction_bottom_at": "zone-boundary point k = (0.5, 0.5, 0)", "distance_to_the_next_conduction_band_of_its_spin_eV": 0.2, "hole_mass_mₑ": 13, "hole_masses_by_direction_mₑ": {"along b": 9.8, "along c": 12, "along a": 22}, "hole_density_of_states_mass_mₑ": 7.2, "effective_density_of_valence_states_at_300_K_per_cm3": 4.9e+20, "valence_top_at": "Γ", "distance_to_the_next_valence_band_of_its_spin_eV": 0.0}, "structure": {"cell": {"a": 12.26, "b": 8.902, "c": 8.908}, "sites": [["Co", "8d", 0.1213, 0.2492, 0.04], ["Cr", "4c", 0, 0.5174, 0.25], ["Cr", "8d", 0.1473, 0.0906, 0.3817], ["O", "8d", 0.0262, 0.1572, 0.4112], ["O", "8d", 0.0523, 0.3797, 0.8814], ["O", "8d", 0.0964, 0.4071, 0.1806], ["O", "8d", 0.1463, 0.0973, 0.903], ["O", "8d", 0.1856, 0.1286, 0.2108], ["O", "8d", 0.2318, 0.1633, 0.5022]], "relaxed_in": "r²SCAN+U (U = 2.3 eV on Co and 1 eV on Cr)", "starting_structure": "a calculated one from the Alexandria database"}, "ground_state": {"method": "r²SCAN+U", "program": "dft", "energy_above_hull_meV_per_atom": 64, "magnetic_order": "antiferromagnetic", "kind_of_order_is_decided_in_this_method": false}, "notes_on_the_results": {"notes": ["Electrons, whose edge lies at the zone-boundary point k = (0.5, 0.5, 0): 1.32 mₑ along c, 1.41 along b and 10000 along a, with a harmonic mean of 2.05. Their density-of-states mass, with all bands and valleys, is 2.74 mₑ. At the edge's own wavevector, the next band of its spin lies 0.31 eV higher. Among the states within 0.1 eV of the edge, that vertical distance falls to about 0.20 eV.", "The gap of these bands, 1.25 eV, is well under HSE06's, 2.22, but HSE06 can overstate the gaps of such compounds, so either may be the nearer.", "The remaining notes are on the crystal's structure and ground state.", "The magnetic order is undecided, since the lowest states are too close to rank with confidence.", "The gap depends on the order: in r²SCAN+U and on the same k-points, another state, with a net moment of 8.0 μB per formula unit, has a gap that is 0.07 eV narrower."], "on_the_method": {"known_error": "We have no test on magnets or on bands as narrow as its holes', whose masses depend strongly on the functional and the U, and whose real carriers often hop as small polarons."}}, "run_times": {"this_property": ["r²SCAN+U single point with band energies, 12 runs (68 atoms, 36 k-points, spin-polarised): from 47 s (bands at 1 k-point) to 10 min (bands at 108 k-points) on 16 vCPUs, summing to 42 min.", "BoltzTraP2, band interpolation and Boltzmann transport (68 atoms, 54 bands, 429 irreducible k-points): 10 s on 4 vCPUs (AMD EPYC).", "Together these used 11 vCPU-hours."]}}